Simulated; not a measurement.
{"formula": "KBa2Cr2F11", "space_group": "I4/mmm", "property": "magnetic ordering temperature, exchange couplings and magnons", "method": {"name": "r²SCAN+U (U = 1 eV on Cr) fit to collinear orders' energies, with a classical Monte Carlo", "program": "The DFT code and UppASD 6.0.2", "known_error": "On oxides and fluorides with a U it was mostly too low, and came within a quarter of the measured ordering temperature for 7 of 9 in our first test but only 1 of 11 in a second, where it gave 0.1 to 2 times the measured one, and it was far too high for a ferromagnetic iodide."}, "notes": ["The couplings are from the energies of collinear orders, with the relaxed crystal held. 11 runs were made, in cells of up to 32 atoms. The k-meshes have 16 to 32 points.", "The Curie–Weiss temperature is much rougher than an ordering temperature, and can have the wrong sign where couplings compete.", "A coupling's neighbours are the number of such pairs that an atom of its first site has, on average.", "With the same couplings, quantum spins S would have mean-field and Curie–Weiss temperatures (S + 1)/S times as large as these classical ones.", "With a U the couplings and magnons may still be too strong. Classical spins order too low, which can hide that in the temperature.", "The remaining notes are on the crystal's structure and ground state.", "In our tests on five chlorides and bromides, the gap in r²SCAN with a U was up to 1.5 eV too narrow. We have tested no fluoride, whose gap may be several eV too narrow.", "r²SCAN+U can choose the wrong magnetic order, or give one to a crystal that really has none."], "structure": {"cell": {"a": 5.878, "c": 15.277}, "sites": [["K", "2a", 0, 0, 0], ["Ba", "4d", 0, 0.5, 0.25], ["Cr", "4e", 0, 0, 0.3766], ["F", "2b", 0, 0, 0.5], ["F", "4e", 0, 0, 0.2519], ["F", "16m", 0.2296, 0.2296, 0.3693]], "relaxed_in": "r²SCAN+U (U = 1 eV on Cr)", "starting_structure": "a calculated one, made by putting other elements into a structure from the Materials Project or the Crystallography Open Database and relaxing it with the learned potential PET-OMat"}, "values": {"neel_temperature_K": null, "mean_field_temperature_K": null, "curie_weiss_temperature_K": -51, "model_keeps_the_order": true, "magnon_bandwidth_meV": null, "mean_spins_with_what_they_induce_μB": {"Cr": 3.0}, "chief_couplings": [{"pair": "Cr–Cr", "distance_Å": 3.77, "neighbours": 1, "spins": "opposed", "J_meV": -12.9}, {"pair": "Cr–Cr", "distance_Å": 5.68, "neighbours": 4, "spins": "opposed", "J_meV": -0.04}, {"pair": "Cr–Cr", "distance_Å": 5.88, "neighbours": 4, "spins": "parallel", "J_meV": -0.01}, {"pair": "Cr–Cr", "distance_Å": 6.98, "neighbours": 4, "spins": "opposed", "J_meV": 0.0}]}, "ground_state": {"method": "r²SCAN+U", "program": "dft", "energy_above_hull_meV_per_atom": 27, "magnetic_order": "antiferromagnetic"}, "notes_on_the_results": {"notes": ["They are fitted to E = −Σ J e·e over pairs of unit vectors, so a positive J favours parallel spins. There are 4 couplings, out to 7.0 Å, which take in those of longer bonds. The fit misses the energies by 0.00 meV per spin, where those energies span 13 meV per spin.", "All of one atom's couplings add up to: Cr +13.0 meV. In such a sum each counts as positive where it favours this order. In the model, parallel spins lie 13 meV per spin above this order, with the structure held.", "In the model this order is stable against every small turn, so no spiral, canting or other order lies lower.", "In a classical Monte Carlo (UppASD) it is disordered even at a twenty-fifth of the 50 K of mean field, so no ordering temperature or magnons are given. Its couplings of over a twentieth of the strongest join the spins only into small groups."]}, "run_times": {"this_property": ["r²SCAN+U single point, 8 runs (spin-polarised): from 20 s (16 atoms, 32 k-points) to 48 s (32 atoms, 16 k-points) on 4 vCPUs (Intel Xeon), summing to 3.7 min.", "r²SCAN+U single point, 3 runs (32 atoms, 25 k-points, spin-polarised): 10 to 18 s each on 16 vCPUs (Intel Xeon), summing to 45 s.", "UppASD, classical Heisenberg Monte Carlo temperature scan with the model's ground state and spin waves (2 spins and 13 couplings per cell, supercells of some thousands of spins): 9 s on 16 vCPUs (AMD EPYC).", "Together these used 29 vCPU-minutes."]}}